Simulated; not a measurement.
{"formula": "Ti3TaIn2C2", "space_group": "P3m1", "property": "relaxed structure and formation energy", "method": {"name": "r²SCAN", "program": "dft", "known_error": "On alloys and other crystals with few anions or none in our tests, it missed measured formation enthalpies by 0.05 eV per atom and volumes by 1.5% on average. Its competing phases and elements may have used any of our builds. Put on one zero, their energies agreed within 0.13 meV per atom in nine of ten, but about one magnetic run in fifty ended in another state."}, "notes": ["A learned potential took the relaxation's first steps, and DFT finished it. No distortion of lower symmetry was looked for, except any that an order of spins or orbitals brings, so the crystal may be unstable against one.", "The values with spin–orbit coupling rest on a further run, with no atom moved. All the others leave it out.", "The hull is built from a list of measured and predicted phases of these elements, in the same method. Most of those were relaxed by a learned potential and then loosely by DFT, which in a few left the potential's cell as it was.", "In our tests the cohesive energies of 22 transition metals missed by 0.4 eV per atom on average, and a compound carries its elements' errors in proportion.", "The states at the Fermi level are averaged over about 0.1 eV.", "A label such as Ti1 counts that element's sites, in the structure's order.", "The formation energy is relative to ω-Ti (lower in r²SCAN than its usual form), bcc Ta, tetragonal In and graphite.", "Our list of phases has no other structure of this formula, so none was compared."], "values": {"formation_energy_eV_per_atom": -0.733, "energy_above_hull_meV_per_atom": 2, "cohesive_energy_eV_per_atom": 5.99, "band_gap_eV": 0.0, "states_at_fermi_level_per_eV_per_atom": 0.34, "unenhanced_sommerfeld_coefficient_mJ_per_K2_per_mol_of_atoms": 0.8, "density_g_per_cm3": 7.96, "volume_Å3_per_atom": 15.07, "magnetic_order": "none", "formation_energy_with_spin_orbit_eV_per_atom": -0.736, "band_gap_with_spin_orbit_eV": 0.0, "states_at_fermi_level_with_spin_orbit_per_eV_per_atom": 0.32, "dimensions_of_bonding": 3, "is_polar": true, "nearest_neighbours_Å": {"Ti–C": 2.12, "Ta–C": 2.19, "Ti–In": 3.0}, "neighbours": {"Ti1": "3 C at 2.12 Å, 3 Ta at 2.96 Å, 3 In at 3.02 Å and 6 Ti at 3.12 Å", "Ti2 and Ti3": "3 C at 2.12 Å, 9 Ti at 2.87 to 3.12 Å and 3 In at 3.00 to 3.02 Å", "Ta": "3 C at 2.19 Å, 3 Ti at 2.96 Å, 3 In at 3.04 Å and 6 Ta at 3.12 Å", "In1": "3 Ti at 3.00 Å, 3 Ta at 3.04 Å and 6 In at 3.12 Å [anticuboctahedron]", "In2": "6 Ti at 3.02 Å and 6 In at 3.12 Å [anticuboctahedron]", "C1": "6 Ti at 2.12 Å [CTi₆ octahedron, angles 85 to 95°]", "C2": "3 Ti at 2.12 Å and 3 Ta at 2.19 Å [CTi₃Ta₃ octahedron, angles 87 to 95°]"}, "lowest_mixture_of_other_formulas": [{"formula": "Ti4Ta2In3C3", "space_group": "C2/c", "share_of_atoms": 0.75, "formation_energy_eV_per_atom": -0.715, "structure_is_from": "OQMD"}, {"formula": "Ti2InC", "space_group": "P6_3/mmc", "share_of_atoms": 0.25, "formation_energy_eV_per_atom": -0.794, "structure_is_from": "the Materials Project"}], "energy_above_that_mixture_meV_per_atom": 2}, "structure": {"cell": {"a": 3.124, "c": 14.267}, "sites": [["Ti", "1a", 0, 0, 0], ["Ti", "1a", 0, 0, 0.3394], ["Ti", "1b", "1/3", "2/3", 0.4957], ["Ta", "1b", "1/3", "2/3", 0.8351], ["In", "1a", 0, 0, 0.6637], ["In", "1b", "1/3", "2/3", 0.1698], ["C", "1c", "2/3", "1/3", 0.4174], ["C", "1c", "2/3", "1/3", 0.9223]], "relaxed_in": "r²SCAN", "before_relaxation": {"source": "a calculated one, made by putting other elements into a structure from the Materials Project or the Crystallography Open Database and relaxing it with the learned potential PET-OMat", "space_group": "P3m1", "cell": {"a": 3.153, "c": 14.257}, "sites": [["Ti", "1a", 0, 0, 0], ["Ti", "1a", 0, 0, 0.3405], ["Ti", "1b", "1/3", "2/3", 0.4957], ["Ta", "1b", "1/3", "2/3", 0.8376], ["In", "1a", 0, 0, 0.665], ["In", "1b", "1/3", "2/3", 0.1698], ["C", "1c", "2/3", "1/3", 0.4181], ["C", "1c", "2/3", "1/3", 0.9213]]}}, "notes_on_the_results": {"notes": ["Through its 3 C, Ti1 shares edges with 3 Ta, and corners with 6 Ti (Ti–C–Ti 95°) and 3 Ta. Through their 3 C, Ti2 and Ti3 each share edges with 3 Ti, and corners with 9 Ti (Ti–C–Ti 95 to 180°). Through its 3 C, Ta shares edges with 3 Ti, and corners with 3 Ti and 6 Ta (Ta–C–Ta 91°). That count leaves out In.", "No lower state came from starting with parallel or opposed spins."]}, "run_times": {"relaxation_and_ground_state": ["r²SCAN single point, 7 runs: from 10 s (8 atoms, 288 k-points, light settings) to 28 s (16 atoms, 144 k-points, spin-polarised, light settings) on 4 vCPUs (AMD EPYC), summing to 2.0 min.", "r²SCAN single point, 2 runs (16 atoms, 144 k-points, spin-polarised, light settings): 15 to 18 s each on 16 vCPUs (AMD EPYC).", "r²SCAN relaxation (8 atoms, 432 k-points, 5 steps): 9 s on 16 vCPUs (AMD EPYC).", "r²SCAN single point with band energies (8 atoms, 441 k-points, bands at 192 k-points): 12 s on 16 vCPUs (AMD EPYC).", "r²SCAN single point with density of states (8 atoms, 162 k-points, 1,296-point k-mesh for the density of states): 20 s on 4 vCPUs (AMD EPYC).", "r²SCAN+SOC single point with density of states (8 atoms, 162 k-points, 1,296-point k-mesh for the density of states): 19 s on 16 vCPUs (AMD EPYC).", "Together these used 29 vCPU-minutes."]}}